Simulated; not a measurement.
{"defect": "a dangling bond on Si, backed by two Si and one O", "passivant": "Sb in place of the Si", "place": "0.4 Å into the Si from interface 4, the lower (001) face of Si under SiO₂", "stack": "La-doped HfO₂/SiO₂ on Si(001)", "series": ["one dangling bond's passivants (at H117, a dangling bond on Si, backed by two Si and one O) in a stack of La-doped HfO₂/SiO₂ on Si(001), by the passivant"], "model": "The clean cell has 287 atoms and is 10.9 × 10.9 Å in the plane. It repeats 16 Å of Si, 6 Å of amorphous SiO₂, 11 Å of amorphous HfO₂ and 6 Å of amorphous SiO₂, with no vacuum. The cell is a periodic stack of 16 Å of Si(001), at its own r²SCAN lattice in the plane, and 11 Å of amorphous HfO₂, of about 9.0 g/cm³, with 6 Å of amorphous SiO₂ between them on each side. Two La atoms (1.7×10¹⁴ cm⁻²) lie at each interface of the SiO₂ with the HfO₂, as a dipole layer. The channel's two faces have 24 Si–O and 4 Si–H bonds, and 2 Si–Si between their own atoms. The film has just enough oxygen to close every shell. The learned potentials NEP89 and PET-MAD melted the film and cooled it over about 160 ps, with restraints that kept the faces' chosen bonds, the layers and a small dipole, and kept it from crystallising. It was chosen from several such quenches for a clean gap and a weak field in the channel, in r²SCAN. r²SCAN made and undid 24 defects in it, to let it settle, and relaxed its atoms and its period. A real interface has many local structures, and this is only one model.", "method": "Plane-wave PAW DFT in our DFT code, with waves that fade out about a cutoff of 510 eV and end at 561, the one k-point (¼, ¼, ¼) and 0.01 eV of Gaussian smearing. The meta-GGA r²SCAN and the screened hybrid HSE06 each relaxed all the atoms, at a fixed lattice. The learned potential PET-MAD, which knows no charge, relaxed 10 starts of the bare defect and 13 with the passivant, and proposed their forms. Rough neutral single points, and then the relaxed states' orbitals, suggested which charges could be stable with the Fermi level between about -1.6 and 2.7 eV on HSE06's scale below. No charge past ±4 was tried, nor past ±2 in a cell that differs from the clean one only by an O atom or an added H. r²SCAN relaxed the likeliest forms, and any that were built by rule, with the charge +1, 0 or −1 when bare and +2, +1, 0, −1 or −2 with the passivant. HSE06 relaxed the lowest of them, and further starts. Each charge's lowest state was then solved again with a free spin and a search for lower electronic states. A charge counts only if it stays at the defect, and its periodic images are removed by this study's own solution of Komsa and Pasquarello's model for layered dielectrics. The single points are only of the charges that HSE06 holds. So small a cell can't show a shallow level. A layer's band edges are calculated apart, in the same functional on a k-mesh, and lined up by the potential at its inner atoms. They are the bulk material's, and lack a thin layer's confinement, though a monolayer's are those of the lone sheet. A crystal's have r²SCAN's shift from spin–orbit coupling, which nothing else has, and a glass's lie in the tails of its bands. No energy has vibrations or temperature.", "known_errors": "Against 10 measured activation energies of H₂'s reaction with dangling bonds and of the H's loss, with zero-point terms, HSE06 was 0.35 eV off on average (16% of their size). That missed our marks, but beat predicting no change between like cases. The others' mean misses were: HISS 0.36 eV (17%), r²SCAN 0.39 eV (18%). At the Si and Ge of a channel, its barriers counted from H₂ in the gas were on average 0.33 eV too low (21%), and its energies to free an H atom 0.48 eV too high (18%). Some of the measured barriers count from H₂ dissolved in the oxide, which could move that first error by 0.1 eV (6%) either way. Those are all in Si, SiGe, SiC or SiO₂, and no other material's, passivant's or step's energy was checked. r²SCAN's anharmonic X–H stretches were on average 2.6% from 12 measured ones, some of them on free surfaces. That failed our check, as it did no better between like cases than predicting no change. Against 10 measured levels of dangling bonds at Si and SiC under SiO₂, HSE06 was 0.58 eV off on average (28% of the gap). That failed our check, as it did no better between like cases than predicting no change. On Si its +1/0 levels were on average 0.31 eV too low (28%), and its 0/−1 levels 0.13 eV too high (12%). On SiC those of a C adatom over a second-layer C, which may not be the measured centre, were 2.01 eV too high (62%). Against 46 measured levels of main-group defects in bulk crystals, placed in the middle of such stacks' channels, HSE06 gave a value for 43, and was 0.13 eV off on average (7% of the gap). That missed our marks, but beat predicting no change between like cases. Against 24 measured levels of transition metals placed likewise, HSE06 was 0.18 eV off on average (13% of the gap). That passed our check. Against 9 measured levels in insulators, which are less surely assigned, HSE06 gave a value for 7, and was 0.54 eV off on average (8% of the insulator's calculated gap), mostly too low. That missed our marks, but beat predicting no change between like cases. Against 36 measured valence offsets at insulators, HSE06 was 0.73 eV off on average (36% of their size), mostly too low. That missed our marks, but beat predicting no change between like cases. HSE06's isotropic hyperfine couplings were a median of 22% from 9 measured ones. That missed our marks, but beat predicting no change between like cases. A 4×4 k-mesh moved r²SCAN's formation energies of seven defects by up to 0.03 eV (about 1%) in a stack on Si that is 12 Å wide, and a Si vacancy's by 0.18 eV (about 5%) in one of 11 Å. The search for forms had one round unless the method says two, and it can miss a lower one, above all in a glass. After one round, a harder search put some charge over 0.1 eV lower in r²SCAN in 18 of 70 random defects, by 0.55 eV on average (19% of those formation energies) and up to 1.3. After two, a third round did so in 8 of 50 others, by 0.47 eV on average (23% of those formation energies) and up to 1.0. A state with fewer than two unpaired electrons had our DFT code's light search for lower electronic states, and its standard one lowered none of 180 such states. In 139 defects, VASP's r²SCAN levels on the same structures differed by 0.02 eV on average (0.8% of the first layer's HSE06 gap). In 73 cases drawn at random, a wider search from another seed found a passivated form over 0.1 eV lower in r²SCAN for 21, by up to 3.44 eV (74% of its binding energy). In 69 cases, VASP's r²SCAN binding energy on the same structures differed by 0.03 eV on average (0.5%).", "notes": ["Bare: At a level outside the gap of Si, one of the two charges would in time give its carrier to those bands. It stays at the defect here, since this thin cell's gap is wider or its own atoms hold it.", "With the passivant: Other charges were tried only in r²SCAN, which gave none that HSE06 took up. This cell can't show a shallow level.", "With the passivant: The defect may have further levels in its own layer's wider gap, since a charge whose orbital lies in the bands of Si can't be kept on it here."], "conventions": "Edges, levels and orbitals count from each functional's own valence edge of Si, where that layer comes nearest to the bare defect. A built-in field makes that edge vary with depth, which moves any energy that changes the charge. A binding energy is what it takes to remove the passivant, and a reaction energy is negative where passivation gives energy off. A solid element has its r²SCAN structure, a dense k-mesh, and no spin unless it's Cr, Mn, Fe, Co or Ni. An energy at an edge or at mid-gap has the Fermi level there in Si, and each defect in its lowest held charge. Atoms keep their numbers in the clean stack, added ones follow those, and z runs across the layers. Each near atom is at its periodic image nearest the defect, so a bond may cross the cell's edge. An IAO charge is an atom's charge in our DFT code's intrinsic atomic orbitals.", "band_edges_eV": {"HSE06": {"Si": {"valence": 0.0, "conduction": 1.13}, "amorphous HfO₂": {"valence": -2.75, "conduction": 2.8}, "amorphous SiO₂": {"valence": -3.7, "conduction": 3.78}}, "HISS": {"Si": {"valence": 0.0, "conduction": 1.41}, "amorphous HfO₂": {"valence": -3.14, "conduction": 3.22}, "amorphous SiO₂": {"valence": -4.2, "conduction": 4.35}}, "TASK": {"Si": {"valence": 0.0, "conduction": 1.0}, "amorphous HfO₂": {"valence": -2.48, "conduction": 2.83}, "amorphous SiO₂": {"valence": -3.46, "conduction": 5.03}}, "r²SCAN": {"Si": {"valence": 0.0, "conduction": 0.76}, "amorphous HfO₂": {"valence": -2.26, "conduction": 2.18}, "amorphous SiO₂": {"valence": -3.11, "conduction": 3.26}}, "G₀W₀ from HSE06, in the bulk crystal, on HSE06's scale, with no like correction to the defect's levels": {"known_error": "G₀W₀'s edges aren't shown to be better than the hybrids'. It has no vertex terms or vibrations, its gap of Si is 1.41 eV, or 26% over the 1.12 measured at room temperature, and a start from r²SCAN made seven crystals' gaps 6 to 15% narrower.", "Si": {"valence": -0.55, "conduction": 0.86}}}, "reaction_energy_at_mid-gap_eV": {"exchanging atoms with rhombohedral Sb and Si": {"HSE06": -0.16, "HISS": -0.12, "r²SCAN": -0.16}}, "effect on the gap of Si": {"bare, it has a deep level in the gap; with the passivant, it is neutral across the gap": ["HSE06", "HISS"], "bare, it is neutral across the gap; with the passivant, it is neutral across the gap": ["r²SCAN"]}, "lowest_held_charges_as_the_Fermi_level_rises_through_that_gap": {"bare": {"HSE06": ["+1", "0"], "HISS": ["+1", "0"], "TASK": ["0", "−1"], "r²SCAN": ["0"]}, "passivated": {"HSE06": ["0"], "HISS": ["0"], "r²SCAN": ["0"]}}, "charge_transition_levels_eV": {"bare": {"+1/0": {"HSE06": 0.26, "HISS": 0.38, "TASK": -0.22, "r²SCAN": -0.01}, "0/−1": {"HSE06": 1.13, "HISS": 1.51, "TASK": 0.81, "r²SCAN": 0.89}}, "passivated": "No deep level was found."}, "agreement_of_the_functionals": {"all_give_the_reaction_with_the_elements_one_sign": true, "all_give_one_effect_on_the_gap": false}, "bare_at_mid-gap_in_HSE06": [{"charge": "0", "net_spin_moment_mu_B": 1, "atoms": [{"atom": "Si7", "bonds_angstrom": {"O110": 1.658, "Si16": 2.361, "Si15": 2.364}, "bond_angles_degrees": [107.3, 109.0, 112.5], "iao_charge": 0.54, "iao_charge_in_the_clean_stack": 0.69}], "largest_move_of_a_host_atom_angstrom": {"within 5 Å": 0.04, "beyond": 0.01}, "hirshfeld_spins": {"Si7": 0.6}, "hyperfine_couplings_MHz": [{"atom": "Si7", "isotope": "Si-29", "isotropic": -483.0, "principal_values": [-613.7, -419.3, -415.9]}, {"atom": "Si15", "isotope": "Si-29", "isotropic": -41.1, "principal_values": [-55.4, -34.9, -32.9]}, {"atom": "O110", "isotope": "O-17", "isotropic": -36.2, "principal_values": [-51.7, -28.9, -28.1]}, {"atom": "Si16", "isotope": "Si-29", "isotropic": -37.3, "principal_values": [-48.5, -32.6, -30.7]}], "localised_orbitals": [{"eV": -0.2, "spin": "up", "filling": 1.0, "share_on_the_near_atoms": 0.47, "largest_shares": {"Si7": 0.22, "Si16": 0.05, "Si15": 0.04}}, {"eV": -0.15, "spin": "up", "filling": 1.0, "share_on_the_near_atoms": 0.48, "largest_shares": {"Si7": 0.21, "Si15": 0.06, "Si16": 0.03, "Si20": 0.03}}], "included_correction_for_periodic_images_eV": 0.0}], "passivated_in_HSE06": [{"charge": "0", "net_spin_moment_mu_B": 0, "atoms": [{"atom": "Sb288", "bonds_angstrom": {"O110": 1.991, "Si16": 2.629, "Si15": 2.633}, "bond_angles_degrees": [97.0, 97.3, 97.9], "iao_charge": 0.63}], "new_bonds_angstrom": {"Si15–Sb288": 2.63, "Si16–Sb288": 2.63, "O110–Sb288": 1.99}, "largest_move_of_a_host_atom_angstrom": {"within 5 Å": 0.25, "beyond": 0.08}, "included_correction_for_periodic_images_eV": 0.0, "near_atoms_angstrom": {"Sb288": [0.0, 0.0, 0.0], "O110": [-1.41, -1.39, -0.23], "Si16": [1.4, -1.27, 1.82], "Si15": [-1.32, 1.58, 1.64], "Si2": [-2.35, -2.44, 0.57], "Si6": [2.64, -2.81, 0.59], "O116": [3.3, -2.06, -0.7], "O118": [2.62, 2.9, -0.84], "Si20": [-2.54, 0.21, 3.2], "Si4": [-3.08, 2.72, 0.41], "Si21": [0.08, -2.7, 3.13], "Si23": [0.1, 2.84, 3.07], "Si24": [2.82, 0.12, 3.09], "O143": [0.97, 2.82, -2.99], "O108": [-3.99, 1.42, 0.01], "O109": [1.62, -3.93, -0.02], "Si12": [-3.84, -1.25, 1.94]}}], "charges_tried_and_not_held_with_the_passivant": {"r²SCAN": {"+2": "a hole lay in the stack's own filled states, wholly or in part", "+1": "a hole lay in the stack's own filled states, wholly or in part", "−1": "an electron lay in the stack's own empty states, wholly or in part", "−2": "an electron lay in the stack's own empty states, wholly or in part"}}, "run_times": ["r²SCAN relaxation in our DFT code, 8 runs (286 to 287 atoms): 161 to 534 s each on 16 vCPUs (AMD EPYC).", "search of the defect's forms with the learned potential PET-MAD, 2 runs (286 atoms): 184 to 253 s each on 16 vCPUs (AMD EPYC).", "r²SCAN single point with a search for lower states in our DFT code, 4 runs (286 to 287 atoms): 214 to 453 s each on 32 vCPUs (AMD EPYC).", "r²SCAN rough single points on the proposed forms in our DFT code, 3 runs (286 atoms): 107 to 401 s each on 16 vCPUs (AMD EPYC, Intel Xeon).", "HSE06 relaxation in our DFT code (287 atoms): 473 s on 32 vCPUs (AMD EPYC).", "HSE06 single point with a search for lower states in our DFT code, 4 runs (286 to 287 atoms): 69 to 79 s each on one H200.", "HSE06 relaxation in our DFT code, 3 runs (286 atoms): 23 to 38 s each on one H200.", "HISS single point with a search for lower states in our DFT code, 4 runs (286 to 287 atoms): 90 to 105 s each on one H200.", "TASK single point with a search for lower states in our DFT code, 4 runs (286 to 287 atoms): 188 to 479 s each on 32 vCPUs (AMD EPYC).", "r²SCAN relaxation in our DFT code, 9 runs (286 atoms): 17 to 37 s each on one H100.", "r²SCAN single point with a search for lower states in our DFT code (286 atoms): 22 s on one H100.", "HSE06 relaxation in our DFT code (286 atoms): 24 s on one H100.", "HSE06 single point with a search for lower states in our DFT code (286 atoms): 75 s on one H100.", "HISS single point with a search for lower states in our DFT code (286 atoms): 110 s on one H100."]}